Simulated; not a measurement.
{"formula": "Mg2PtAu4", "space_group": "I4/mmm", "property": "Bader charges", "method": {"name": "r²SCAN, with Bader's analysis of the density", "program": "our DFT code", "known_error": "In our tests on over 100 crystals, our DFT code's and VASP's mean charges of an element differed by 0.01 e in the median, and by about 0.3 e at most, in perchlorates, where our DFT code's match a calculation with all the electrons."}, "notes": ["A Bader charge is not an oxidation state: in a salt it's usually smaller, and in an alloy it also counts how the atoms share the space.", "Our own script averages the atoms' charges, and gives any maximum of the density on a bond between two like atoms of a non-metal or metalloid to those atoms.", "Electrons between the atoms, as in an electride, count as an atom's unless the density has a maximum there.", "The values leave out spin–orbit coupling."], "structure": {"cell": {"a": 5.581, "c": 8.169}, "sites": [["Mg", "4c", 0, 0.5, 0], ["Pt", "2a", 0, 0, 0], ["Au", "8f", 0.25, 0.25, 0.25]], "relaxed_in": "r²SCAN", "starting_structure": "a calculated one from the Alexandria database"}, "values": {"mean_charges_e": {"Mg": 1.63, "Pt": -0.84, "Au": -0.6}, "mean_basin_volumes_Å3": {"Mg": 5.9, "Pt": 21.2, "Au": 23.6}}, "ground_state": {"method": "r²SCAN", "program": "our DFT code", "energy_above_hull_meV_per_atom": 35, "magnetic_order": "none"}, "run_times": {"this_property": ["Our DFT code, r²SCAN single point with Bader charges (7 atoms, 9×9×9 k-mesh): 16 s on 4 vCPUs (AMD EPYC)."]}}